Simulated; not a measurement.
{"formula": "BiMg2MnO6", "space_group": "Cmcm", "property": "lattice thermal conductivity", "of": {"temperature_K": 300}, "method": {"name": "harmonic phonons by finite displacements in r²SCAN+U", "program": "Our DFT code for the forces and phonopy 4.13 for the interpolation, with our own scripts for the force constants and sums", "known_error": "In our tests of r²SCAN, 11 of 136 crystals with a measured structure had an imaginary mode, and in 7 crystals whose lowest mode was at 20i to 73i cm⁻¹, VASP's lay within 9 cm⁻¹ of it."}, "notes": ["Its magnetic state has less symmetry than its space group, as has any distortion that comes with it, which can split modes, and where it makes two kinds of one named point, the softer is listed.", "Wavevectors q are in the reciprocal axes of the conventional cell. After ≡ comes the shortest equivalent one.", "The vibrations are calculated without spin–orbit coupling, which can shift them with such heavy atoms.", "The remaining notes are on the crystal's structure and ground state.", "In our tests on oxides, the gap in r²SCAN with a U missed measured ones by 0.5 eV on average, and was about as often too wide as too narrow.", "r²SCAN+U can choose the wrong magnetic order, or give one to a crystal that really has none."], "caution": "The crystal's structure or ground state is in some doubt; see the notes after the results.", "values": {"conductivity_W_per_m_K": null}, "structure": {"cell": {"a": 7.913, "b": 12.197, "c": 5.409}, "sites": [["Bi", "4c", 0, 0.0941, 0.25], ["Mg", "8g", 0.1942, 0.4104, 0.25], ["Mn", "4c", 0, 0.6965, 0.25], ["O", "8e", 0.1687, 0, 0], ["O", "8f", 0, 0.3839, 0.0082], ["O", "8g", 0.1738, 0.7729, 0.25]], "relaxed_in": "r²SCAN+U (U = 1.7 eV on Mn)", "starting_structure": "a calculated one from the Open Quantum Materials Database"}, "ground_state": {"method": "r²SCAN+U", "program": "our DFT code", "energy_above_hull_meV_per_atom": 135, "magnetic_order": "antiferromagnetic", "kind_of_order_is_decided_in_this_method": false}, "notes_on_the_results": {"notes": ["No conductivity was calculated, since the Boltzmann equation needs every phonon to be real.", "There are imaginary modes at 7 of the 8 wavevectors that were calculated. The lowest calculated mode is 59i cm⁻¹ at the zone-boundary point q = (1, 0, 0) ≡ (0, 1, 0). It has 66% of its kinetic energy on O, 17% on Bi and 14% on Mn. O moves furthest. So the crystal would distort at 0 K, unless zero-point motion prevents it. Heat can make such a structure stable, which harmonic phonons can't show.", "The remaining notes are on the crystal's structure and ground state.", "The magnetic order is undecided, since the lowest states are too close to rank with confidence.", "The gap depends on the order: in r²SCAN+U and on the same k-points, another state, with a net moment of 2.0 μB per formula unit, has a gap that is 0.44 eV narrower."]}, "run_times": {"this_property": ["Our DFT code, r²SCAN+U single point, 271 runs (spin-polarised): from 24 s (40 atoms, 64 k-points) to 6.3 min (80 atoms, 32 k-points) on 16 vCPUs, summing to 12 h.", "Our DFT code, PBEsol+U single point, 3 runs (40 atoms, spin-polarised): from 15 s to 28 s (both of those: 24 k-points) on 16 vCPUs, summing to 67 s.", "Our DFT code, PBEsol+U search for the lowest filling of the orbitals (40 atoms, 6 k-points, spin-polarised, light settings): 23 s on 4 vCPUs (Intel Xeon).", "Our DFT code, PBEsol+U relaxation (40 atoms, 24 k-points, spin-polarised, 5 steps): 28 s on 16 vCPUs (Intel Xeon).", "Our DFT code, PBEsol+U single point with band energies, 2 runs (40 atoms, 80 k-points, spin-polarised): 47 s (bands at 45 k-points) and 2.4 min (bands at 93 k-points) on 16 vCPUs.", "Our DFT code, PBEsol+U DFPT permittivity and Born charges with their ground state (40 atoms, 36 k-points, further k-points of its own for the field's response, spin-polarised): 5.8 min on 16 vCPUs (Intel Xeon).", "phonopy, phonon spectrum and thermal properties from given force constants (20 atoms): 28 s on 4 vCPUs (Intel Xeon).", "phonopy, phonon density of states from given force constants (20 atoms): 10 s on 4 vCPUs (Intel Xeon).", "Together these used 198 vCPU-hours."]}}